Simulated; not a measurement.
{"formula": "Mg2Pd3Al2", "space_group": "R-3m", "property": "Bader charges", "method": {"name": "r²SCAN, with Bader's analysis of the density", "program": "our DFT code", "known_error": "In our tests on over 100 crystals, our DFT code's and VASP's mean charges of an element differed by 0.01 e in the median, and by about 0.3 e at most, in perchlorates, where our DFT code's match a calculation with all the electrons."}, "notes": ["Sites are numbered by element in the order of the structure's list, and are given only where an element's atoms differ by 0.05 e or more.", "A Bader charge is not an oxidation state: in a salt it's usually smaller, and in an alloy it also counts how the atoms share the space.", "Our own script averages the atoms' charges, and gives any maximum of the density on a bond between two like atoms of a non-metal or metalloid to those atoms.", "Electrons between the atoms, as in an electride, count as an atom's unless the density has a maximum there."], "structure": {"cell": {"a": 4.386, "c": 20.567}, "sites": [["Mg", "6c", 0, 0, 0.3818], ["Pd", "3a", 0, 0, 0], ["Pd", "6c", 0, 0, 0.2479], ["Al", "6c", 0, 0, 0.1277]], "relaxed_in": "r²SCAN", "starting_structure": "a calculated one from the Alexandria database"}, "values": {"mean_charges_e": {"Mg": 1.58, "Pd": -2.07, "Al": 1.52}, "charges_of_unlike_sites_e": {"Pd1": -1.63, "Pd2": -2.29}, "mean_basin_volumes_Å3": {"Mg": 5.6, "Pd": 27.7, "Al": 9.9}}, "ground_state": {"method": "r²SCAN", "program": "our DFT code", "energy_above_hull_meV_per_atom": 56, "magnetic_order": "none"}, "run_times": {"this_property": ["Our DFT code, r²SCAN single point with Bader charges (7 atoms, 864 k-points): 18 s on 4 vCPUs (AMD EPYC)."]}}